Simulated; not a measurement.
{"formula": "Ba2InCrTe5", "space_group": "Cmc2_1", "property": "relaxed structure and formation energy", "method": {"name": "r²SCAN+rVV10", "program": "dft"}, "notes": ["A learned potential took the relaxation's first steps, and DFT finished it. No distortion of lower symmetry was looked for, except any that an order of spins or orbitals brings, so the crystal may be unstable against one.", "The values with spin–orbit coupling rest on a further run, with no atom moved and the spins started along c. All the others leave it out.", "The hull is built from a list of measured and predicted phases of these elements, in the same method. Most of those were relaxed by a learned potential and then loosely by DFT, which in a few left the potential's cell as it was.", "In our tests the cohesive energies of 22 transition metals missed by 0.4 eV per atom on average, and a compound carries its elements' errors in proportion.", "A label such as Ba1 counts that element's sites, in the structure's order.", "The formation energy is relative to bcc Ba, fcc In, antiferromagnetic bcc Cr and trigonal Te.", "Our list of phases has no other structure of this formula, so none was compared.", "Its gap is called direct or indirect in the zone of the magnetic cell, which is twice as large as the crystal's primitive cell and folds its bands.", "Without a U, the gap in r²SCAN+rVV10 of a compound with moments on an open d shell can be several times too narrow.", "With spin–orbit coupling a gap in r²SCAN+rVV10 is usually too narrow, so it needn't be nearer the real one than the gap without.", "r²SCAN+rVV10 can choose the wrong magnetic order, or give one to a crystal that really has none."], "caution": "Some of these results are doubtful; see the notes after them.", "values": {"formation_energy_eV_per_atom": -1.142, "energy_above_hull_meV_per_atom": 62, "cohesive_energy_eV_per_atom": 3.74, "band_gap_eV": 0.33, "gap_is_direct": false, "least_direct_gap_eV": 0.65, "density_g_per_cm3": 5.8, "volume_Å3_per_atom": 34.35, "magnetic_order": "antiferromagnetic", "kind_of_order_is_decided_in_this_method": true, "net_moment_μB_per_formula_unit": 0.0, "formation_energy_with_spin_orbit_eV_per_atom": -1.136, "band_gap_with_spin_orbit_eV": 0.18, "dimensions_of_bonding": 3, "is_polar": true, "nearest_neighbours_Å": {"In–Te": 2.71, "Cr–Te": 2.78, "Ba–Te": 3.4}, "neighbours": {"Ba1": "8 Te at 3.40 to 4.10 Å", "Ba2": "8 Te at 3.48 to 3.80 Å", "In": "4 Te (1 at 2.71, 2 at 2.78 and 1 at 2.85 Å) [InTe₄, with angles of 97, 104, 105 and 123°]", "Cr": "6 Te at 2.78 to 2.96 Å [CrTe₆ octahedron, angles 79 to 103°]", "Te1": "2 In at 2.78 Å, 1 Cr at 2.96 Å and 2 Ba at 3.80 and 4.10 Å", "Te2": "2 Cr at 2.84 Å (103° apart) and 3 Ba (1 at 3.40 and 2 at 3.52 Å)", "Te3": "1 In at 2.85 Å, 2 Cr at 2.92 Å and 3 Ba (1 at 3.55 and 2 at 3.86 Å)", "Te4": "1 Cr at 2.78 Å and 4 Ba (2 at 3.44 and 2 at 3.48 Å)", "Te5": "1 In at 2.71 Å and 4 Ba (2 at 3.48 and 2 at 3.52 Å)"}, "shortest_distances_of_other_pairs_Å": {"In–Cr": 3.9}, "lowest_mixture_of_other_formulas": [{"formula": "BaIn2Te4", "space_group": "Cccm", "share_of_atoms": 0.389, "formation_energy_eV_per_atom": -0.959, "structure_is_from": "the Materials Project"}, {"formula": "BaTe", "space_group": "Fm-3m", "share_of_atoms": 0.333, "formation_energy_eV_per_atom": -2.114, "structure_is_from": "the Materials Project"}, {"formula": "Cr2Te3", "space_group": "P-31c", "share_of_atoms": 0.278, "formation_energy_eV_per_atom": -0.454, "structure_is_from": "the Materials Project"}], "energy_above_that_mixture_meV_per_atom": 62}, "structure": {"cell": {"a": 4.43, "b": 20.129, "c": 13.869}, "sites": [["Ba", "4a", 0, 0.1203, 0], ["Ba", "4a", 0, 0.1341, 0.3749], ["In", "4a", 0, 0.4397, 0.2501], ["Cr", "4a", 0, 0.2082, 0.6642], ["Te", "4a", 0, 0.0633, 0.6285], ["Te", "4a", 0, 0.2875, 0.0364], ["Te", "4a", 0, 0.3028, 0.301], ["Te", "4a", 0, 0.3459, 0.6835], ["Te", "4a", 0, 0.4956, 0.9212]], "relaxed_in": "r²SCAN+rVV10", "before_relaxation": {"source": "a calculated one from the Alexandria database", "space_group": "Cmc2_1", "cell": {"a": 4.472, "b": 20.624, "c": 13.94}, "sites": [["Ba", "4a", 0, 0.123, 0], ["Ba", "4a", 0, 0.1322, 0.3746], ["In", "4a", 0, 0.4356, 0.2512], ["Cr", "4a", 0, 0.2093, 0.6626], ["Te", "4a", 0, 0.0712, 0.6281], ["Te", "4a", 0, 0.2875, 0.0355], ["Te", "4a", 0, 0.2996, 0.2973], ["Te", "4a", 0, 0.3441, 0.6831], ["Te", "4a", 0, 0.498, 0.9219]]}}, "notes_on_the_results": {"notes": ["Through its 8 Te, Ba1 shares faces with 3 Ba, edges with 3 Ba, 2 In and 3 Cr, and corners with 4 Ba, 2 In and 3 Cr. Through its 8 Te, Ba2 shares faces with 3 Ba and 1 Cr, edges with 3 Ba and 2 Cr, and corners with 4 Ba, 5 In and 2 Cr. Through its 4 Te, In shares edges with 2 Ba and 2 Cr, and corners with 7 Ba and 2 In (In–Te–In 105°). Through its 6 Te, Cr shares a face with 1 Ba, edges with 5 Ba, 2 In and 2 Cr, and corners with 5 Ba.", "Its band edges weren't searched for again with spin–orbit coupling, so its gap with that may be too wide."], "on_the_method": {"known_error": "On compounds with a large volume per atom in our tests, it missed measured formation enthalpies by 0.06 eV per atom and volumes by 1.7% on average. Its competing phases and elements may have used any of our builds. Put on one zero, their energies agreed within 0.13 meV per atom in nine of ten, but about one magnetic run in fifty ended in another state."}}, "run_times": {"relaxation_and_ground_state": ["The learned potential PET-OMat, first guess at the structure, which DFT may not use (18 atoms): 12 s on 4 vCPUs (AMD EPYC).", "r²SCAN+rVV10 single point, 2 runs (18 atoms, 20 k-points, spin-polarised): 34 s (light settings) and 43 s on 4 vCPUs (AMD EPYC).", "r²SCAN+rVV10 single point, 13 runs (spin-polarised): from 15 s (18 atoms, 24 k-points, light settings) to 2.8 min (72 atoms, 24 k-points, light settings) on 16 vCPUs (AMD EPYC), summing to 8.7 min.", "r²SCAN+rVV10 relaxation (18 atoms, 40 k-points, spin-polarised, 7 steps): 54 s on 16 vCPUs (AMD EPYC).", "r²SCAN+rVV10 single point with band energies, 3 runs (36 atoms, spin-polarised): from 63 s (10 k-points, bands at 14 k-points) to 3.0 min (40 k-points, bands at 17 k-points) on 16 vCPUs (AMD EPYC), summing to 6.2 min.", "r²SCAN+rVV10+SOC single point with band energies (36 atoms, 10 k-points, bands at 14 k-points): 2.0 min on 16 vCPUs (AMD EPYC).", "Together these used 4.8 vCPU-hours."]}}